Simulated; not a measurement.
{"formula": "SrCaZnP2", "space_group": "Cmc2_1", "property": "point defect", "of": {"defect": "C on P's site", "site": ["P", "4a", 0, 0.171, 0.7285]}, "method": {"name": "DD-RSH-CAM supercell at one k-point, with the atoms held where r²SCAN left them after a search in PBEsol, and corrected for its size", "program": "VASP 6.6.1, with our DFT code for the band gap and the permittivities, and pydefect 0.10.1 for the correction", "known_error": "Four deep acceptors' levels were 0.4 to 1.2 eV deeper than measured."}, "notes": ["Charges from +1 to −1 were calculated, in a supercell of 50 atoms whose images lie 11.0 Å apart. There, at one mean-value k-point, away from Γ, VASP relaxed twelve defect structures with PBEsol, and then, with r²SCAN, the best at each charge that the defect held. A relaxation stops, often at its first step in the second functional, once it is predicted to gain under 4 meV more in the first or 8 meV in the second, and that gain is counted. One that runs out of steps may have up to 50 meV left. The size correction (after Kumagai and Oba) uses a static permittivity of 15.1 to 17.3 by axis. Of two sites it is on the one that is lowest at a charge of −1, by 0.69 eV in PBEsol. Its other charges were started only there, and on another site its levels may differ.", "Only the nearest neighbours are listed, so longer bonds may be left out."], "structure": {"cell": {"a": 4.075, "b": 16.369, "c": 7.348}, "sites": [["Sr", "4a", 0, 0.0315, 0], ["Ca", "4a", 0, 0.2065, 0.33], ["Zn", "4a", 0, 0.3789, 0.1061], ["P", "4a", 0, 0.171, 0.7285], ["P", "4a", 0, 0.4235, 0.7988]], "relaxed_in": "r²SCAN", "starting_structure": "a calculated one, made by putting other elements into a structure from the Materials Project or the Crystallography Open Database and relaxing it with the learned potential PET-OMat"}, "values": {"host_band_gap_eV": 1.22, "stable_charges": [0, -1], "further_charges_may_be_stable": true, "transition_levels": [{"charges": "0/-1", "above_valence_band_eV": 0.31, "below_conduction_band_eV": 0.91}]}, "ground_state": {"method": "r²SCAN", "program": "our DFT code", "energy_above_hull_meV_per_atom": 62, "magnetic_order": "none"}, "notes_on_the_results": {"notes": ["VASP then ran DD-RSH-CAM on two of the defect's structures and on the perfect cell, with the atoms held. Those are the states that were stable in r²SCAN or might become so, and the hybrid hasn't tested any other charge. The valence-band top is the perfect cell's highest level, moved by r²SCAN's step from its k-point to the true top, and the gap of 1.2 eV is DD-RSH-CAM's by our DFT code. DD-RSH-CAM's share of exact exchange falls from 100% at short range to 12% at long range, which is the inverse of the crystal's electronic permittivity, and is half way between at 0.4 Å.", "As the Fermi level rises through the gap, the defect's charge goes from 0 to −1. (0/−1) lies 0.31 eV above the valence-band top and 0.91 eV below the conduction-band bottom. No positive state was found to be stable in the gap (but no starting structure put a second hole into the first one's distortion).", "Counting from the valence-band top, the study from r²SCAN's energies, in HSE06's gap of 1.0 eV, has (0/−1) at 0.15 eV. That puts (0/−1) 0.85 eV below HSE06's conduction-band bottom. That study's energy at a charge of 0 isn't plain r²SCAN's, whose self-interaction tends to spread a carrier. The trapped hole's energy is taken from its orbital, as calculated in the same structure without that carrier.", "At a charge of −1, it has 2 Zn at 2.05 Å, 3 Ca at 2.69 to 2.77 Å and 1 Sr at 2.85 Å, where P had 2 Zn at 2.37 Å, 3 Ca at 2.96 to 2.98 Å and 1 Sr at 3.03 Å. At a charge of 0, with one unpaired electron and 71% of the atoms' spin on one C, it has 2 Zn at 2.02 Å, 3 Ca at 2.68 to 3.03 Å and 1 Sr at 2.90 Å, where P had 2 Zn at 2.37 Å, 3 Ca at 2.96 to 2.98 Å and 1 Sr at 3.03 Å, and lies 0.3 Å off the site.", "The remaining notes are on the crystal's structure and ground state.", "The crystal lies 62 meV per atom above another structure of this formula, one from OQMD in space group Cmc2_1 too but with its atoms arranged differently.", "At its size, the gap in r²SCAN is typically 20 to 40% too narrow, by our tests, and can be under half the real one."]}, "run_times": {"this_property": ["Our DFT code, r²SCAN DFPT permittivity and Born charges with their ground state (10 atoms, 120 k-points, 630-point k-mesh for the density and further k-points of its own for the field's response): 76 s on 16 vCPUs (AMD EPYC).", "Our DFT code, RPA@r²SCAN dielectric matrix at one q-point with its ground state (10 atoms, 4 k-points, 1,022 empty bands, 150 eV screening cutoff): 24 s on 16 vCPUs (AMD EPYC).", "Our DFT code, DD-RSH-CAM single point (10 atoms, 80 k-points): 84 s on 16 vCPUs (AMD EPYC).", "Our DFT code, DD-RSH-CAM's screened stand-in single point with band energies (10 atoms, 80 k-points, bands at 2 k-points): 1.8 min on 16 vCPUs (AMD EPYC).", "Our DFT code, r²SCAN single point (10 atoms, 48 k-points): 10 s on 4 vCPUs (AMD EPYC).", "Our DFT code, HSE06 single point with band energies (10 atoms, 80 k-points, bands at 2 k-points): 1.7 min on 16 vCPUs (AMD EPYC).", "Our DFT code, r²SCAN single point with band energies (10 atoms, 80 k-points, bands at 4 k-points): 14 s on 4 vCPUs (AMD EPYC).", "Our DFT code, r²SCAN DFPT Γ-point phonons, permittivity and Born charges with their ground state (10 atoms, 120 k-points, 630-point k-mesh for the density and further k-points of its own for the field's response): 1.8 min on 16 vCPUs (AMD EPYC).", "pydefect, finite-size charge corrections, 17 runs: 2 to 5 s each on 4 vCPUs, summing to 43 s.", "Its runs, timed or not, include those on the perfect crystal, and the semilocal search for the defect's structures."]}}